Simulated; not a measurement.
{"formula": "MnAuTe4", "space_group": "C2/m", "property": "orbital make-up of the electronic states", "method": {"name": "r²SCAN+rVV10, with Löwdin's projections of the states", "program": "our DFT code", "known_error": "In our tests on 61 crystals, our DFT code and VASP agreed within 0.05 eV on a centre and 1 point on a share nine times in ten, but another choice of orbitals often changes a share by 10 to 60% of itself, and typically moves a centre by 0.1 eV, or by 0.3 for an early metal's d and 0.7 for a metal's p."}, "notes": ["Our DFT code projects the states on free atoms' orbitals, made orthogonal by Löwdin's method, and our own script averages over energy, so counts and shares are approximate.", "A shell's centre is the mean energy of the middle 80% of its filled states, over all its element's atoms, and its marks are the means around their 10% and 90% points. Its count includes its share of the bonds, so a formally empty shell has one too.", "Energies are from the Fermi level, and states are counted down to −12 eV, or −17 for Te 5s and Te 5p. A shell may have gaps between its marks, so its centre is a mean and needn't be a level. Weight in a distant band can pull a mark far out, and the centre too.", "Densities of states are of both spins, and are converged to about 5%, except beside narrow peaks and in dips. Those at the Fermi level are averaged over about 0.1 eV, so beside a steep edge they take in its tail.", "The rest of the states lies in shells that aren't named, such as most elements' outer s, or in no orbital, as between the atoms. Most metals' empty p shells aren't projected on, so their neighbours' counts and shares take in part of that weight.", "These states are calculated without spin–orbit coupling, which would split Au 5d and Te 5p.", "The remaining notes are on the crystal's structure and ground state.", "r²SCAN+rVV10 can give a metal moments that are too large, or that the real one lacks, and can choose the wrong order."], "caution": "The crystal's structure or ground state is in some doubt; see the notes after the results.", "values": {"filled_shells": {"Mn 3d": {"electrons_per_atom": 5.4, "centre_eV": -3.44, "lower_mark_eV": -4.5, "upper_mark_eV": -1.7}, "Au 5d": {"electrons_per_atom": 9.6, "centre_eV": -4.86, "lower_mark_eV": -5.9, "upper_mark_eV": -3.1}, "Te 5s": {"electrons_per_atom": 1.9, "centre_eV": -11.55, "lower_mark_eV": -12.9, "upper_mark_eV": -7.2}, "Te 5p": {"electrons_per_atom": 4.3, "centre_eV": -3.2, "lower_mark_eV": -5.9, "upper_mark_eV": -0.9}}, "states_at_the_fermi_level_per_eV_per_atom": 0.38, "mean_states_per_eV_per_atom_in_ranges_from_the_fermi_level": {"−1.5 to 0 eV": 0.5, "−0.3 to 0 eV": 0.38, "0 to 0.3 eV": 0.37, "0 to 1.5 eV": 0.54}, "shares_at_the_fermi_level_percent": {"Te 5p": 76, "Mn 3d": 12, "Au 5d": 4, "Te 5s": 2, "the rest": 6}, "states_at_the_fermi_level_per_eV_per_atom_of_its_element": {"Mn 3d": 0.27, "Au 5d": 0.086, "Te 5s": 0.014, "Te 5p": 0.44}}, "structure": {"cell": {"a": 13.257, "b": 4.032, "c": 7.208, "beta": 123.71}, "sites": [["Mn", "2a", 0, 0, 0], ["Au", "2d", 0, 0.5, 0.5], ["Te", "4i", 0.1537, 0, 0.8475], ["Te", "4i", 0.3775, 0, 0.6944]], "relaxed_in": "r²SCAN+rVV10", "starting_structure": "a calculated one from the Alexandria database"}, "ground_state": {"method": "r²SCAN+rVV10", "program": "our DFT code", "energy_above_hull_meV_per_atom": 31, "magnetic_order": "ferromagnetic", "kind_of_order_is_decided_in_this_method": false}, "notes_on_the_results": {"notes": ["Within 1.5 eV of the Fermi level the density of states, per eV and atom and averaged over about 0.1 eV, is highest (0.76) at the lower end of that range. Within 1.5 eV of the Fermi level it is lowest (0.34) at −0.35 eV.", "The remaining notes are on the crystal's structure and ground state.", "Another structure of this formula, one built by analogy with a form of AuCrTe₄, in space group P2/m, lies 18 meV per atom below the crystal.", "The magnetic order is undecided, since the lowest states are too close to rank with confidence."]}, "run_times": {"this_property": ["Our DFT code, r²SCAN+rVV10 single point with density of states (6 atoms, 10×10×10 k-mesh, 19×19×19 k-mesh for the density of states, spin-polarised): 2.8 min on 16 vCPUs (AMD EPYC)."]}}